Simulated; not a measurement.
{"formula": "EuOI", "space_group": "P4/nmm", "property": "magnetic moments under pressure", "method": {"name": "r²SCAN+rVV10, from cells of slightly less and more volume with the shape and atoms relaxed, at 0 K", "program": "dft", "known_error": "In our tests of r²SCAN on three strongly magnetic metals, the net moment's fall with pressure was within 12% of the measured one in two of them, but three times too small in YFe₂, and in 29 crystals whose d ln m/d ln V was 1 or more, another meta-GGA found no magnetic order in half, and typically differed by a factor of two in the rest."}, "notes": ["Its molecules, chains or layers are only weakly bound to one another, so the modulus, and any slope per GPa, is rough.", "The values leave out spin–orbit coupling.", "The remaining notes are on the crystal's structure and ground state.", "r²SCAN can make the volume of a compound of divalent Eu 5% too small. It also binds trivalent Eu too weakly, by about 0.6 eV for each Eu atom beyond its usual error, in our test against measurement."], "caution": "The crystal's structure or ground state is in some doubt; see the notes after the results.", "structure": {"origin_choice": 2, "cell": {"a": 3.98, "c": 9.267}, "sites": [["Eu", "2c", 0.25, 0.25, 0.1236], ["O", "2a", 0.75, 0.25, 0], ["I", "2c", 0.25, 0.25, 0.6694]], "relaxed_in": "r²SCAN+rVV10", "starting_structure": "a measured one from the Crystallography Open Database"}, "values": {"log_moment_slope_with_log_volume": 0.05, "hydrostatic_bulk_modulus_GPa": 24.5}, "ground_state": {"method": "r²SCAN+rVV10", "program": "dft", "energy_above_hull_meV_per_atom": 0, "magnetic_order": "ferromagnetic"}, "notes_on_the_results": {"notes": ["With 2% less and more volume (steps of 0.02 in ln V), and the shape and atoms relaxed, in the same magnetic order, the pressure changes by +0.53 and −0.44 GPa, which is a bulk modulus of 24.5 GPa. Each 1% of volume changes a by 0.09% and c by 0.83%.", "The integral of the spin density's size, which is 2.17 μB per atom, changes by −0.10% when squeezed and by +0.11% when stretched, so d ln m/d ln V is 0.05. The net moment doesn't change.", "The remaining notes are on the crystal's structure and ground state.", "Its Eu has a moment of about 6 μB, which marks it as trivalent, or nearly so. The real trivalent ion has no moment in its ground state, since its orbital moment, which is left out here, cancels its spin. r²SCAN+rVV10 also puts its one empty majority-spin 4f level at or just above the Fermi level, which closes any real gap or makes it far too narrow.", "r²SCAN puts europium's filled 4f states too high, which often closes a gap, and then makes its magnetic order unreliable. In that functional the crystal's electrons nearly fill whole bands, so the real one may well be a semiconductor.", "Spin–orbit coupling takes the ground state's density of states at the Fermi level from 0.68 to 0.99 per eV per atom. So large a change may come from a sharp peak, and is then unreliable.", "r²SCAN+rVV10 can choose the wrong magnetic order in a metal."]}, "run_times": {"this_property": ["r²SCAN+rVV10 relaxation in a fixed cell, 5 runs (6 atoms, 588 k-points, spin-polarised): from 15 s (1 step) to 27 s (4 steps) on 16 vCPUs (AMD EPYC), summing to 96 s."]}}